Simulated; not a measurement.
{"formula": "Pd3Au4Zn2", "space_group": "Immm", "property": "orbital make-up of the electronic states", "method": {"name": "r²SCAN, with Löwdin's projections of the states", "program": "our DFT code", "known_error": "In our tests on 61 crystals, our DFT code and VASP agreed within 0.05 eV on a centre and 1 point on a share nine times in ten, but another choice of orbitals often changes a share by 10 to 60% of itself, and typically moves a centre by 0.1 eV, or by 0.3 for an early metal's d and 0.7 for a metal's p."}, "notes": ["Our DFT code projects the states on free atoms' orbitals, made orthogonal by Löwdin's method, and our own script averages over energy, so counts and shares are approximate.", "A shell's centre is the mean energy of the middle 80% of its filled states, over all its element's atoms, and its marks are the means around their 10% and 90% points. Its count includes its share of the bonds, so a formally empty shell has one too.", "In our tests against measurement (in arXiv:1505.05245 and arXiv:2007.11150), r²SCAN put the d states of Zn and Cd 1.6 to 3.2 eV too high.", "Energies are from the Fermi level, and states are counted down to −12 eV, or −17 for Zn 3d. A shell may have gaps between its marks, so its centre is a mean and needn't be a level. Weight in a distant band can pull a mark far out, and the centre too.", "Densities of states are of both spins, and are converged to about 5%, except beside narrow peaks and in dips. Those at the Fermi level are averaged over about 0.1 eV, so beside a steep edge they take in its tail.", "These states are calculated without spin–orbit coupling, which would split Au 5d."], "caution": "Some of these results are doubtful; see the notes after them.", "structure": {"cell": {"a": 2.835, "b": 7.679, "c": 13.325}, "sites": [["Pd", "2a", 0, 0, 0], ["Pd", "4j", 0.5, 0, 0.3691], ["Au", "8l", 0, 0.3245, 0.3306], ["Zn", "4h", 0, 0.1789, 0.5]], "relaxed_in": "r²SCAN", "starting_structure": "a calculated one from the Alexandria database"}, "values": {"filled_shells": {"Pd 4d": {"electrons_per_atom": 9.5, "centre_eV": -2.48, "lower_mark_eV": -4.8, "upper_mark_eV": -1.2}, "Au 5d": {"electrons_per_atom": 9.8, "centre_eV": -4.35, "lower_mark_eV": -6.1, "upper_mark_eV": -2.1}, "Zn 3d": {"electrons_per_atom": 10.0, "centre_eV": -7.46, "lower_mark_eV": -7.7, "upper_mark_eV": -6.4}}, "states_at_the_fermi_level_per_eV_per_atom": 0.3, "mean_states_per_eV_per_atom_in_ranges_from_the_fermi_level": {"−1.5 to 0 eV": 0.69, "−0.3 to 0 eV": 0.31, "0 to 0.3 eV": 0.3, "0 to 1.5 eV": 0.28}, "shares_at_the_fermi_level_percent": {"Pd 4d": 26, "Au 5d": 14, "the rest": 59}, "states_at_the_fermi_level_per_eV_per_atom_of_its_element": {"Pd 4d": 0.23, "Au 5d": 0.095, "Zn 3d": 0.006}}, "ground_state": {"method": "r²SCAN", "program": "our DFT code", "energy_above_hull_meV_per_atom": 90, "magnetic_order": "none"}, "notes_on_the_results": {"notes": ["Within 1.5 eV of the Fermi level the density of states, per eV and atom and averaged over about 0.1 eV, is highest (1.92) at the lower end of that range. Within 1.5 eV of the Fermi level it is lowest (0.23) at +1.10 eV.", "The rest of the states lies in shells that aren't named, such as most elements' outer s, or in no orbital, as between the atoms. At the Fermi level it is so large that the named shells are a poor description. Most metals' empty p shells aren't projected on, so their neighbours' counts and shares take in part of that weight."]}, "run_times": {"this_property": ["Our DFT code, r²SCAN single point with density of states (9 atoms, 13×13×13 k-mesh, 24×24×24 k-mesh for the density of states): 3.1 min on 16 vCPUs (Intel Xeon)."]}}